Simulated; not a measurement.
{"formula": "ReGaSi", "space_group": "P4/nmm", "property": "Seebeck coefficient against doping and temperature", "of": {"carriers": "holes"}, "method": {"name": "Boltzmann equation at a constant relaxation time, on HSE06's bands with spin–orbit coupling, as our own script fitted them to its levels and r²SCAN's", "program": "The DFT code and BoltzTraP2 26.3.1", "known_error": "In our tests on 16 doped crystals with gaps under 1 eV in r²SCAN, it missed 66 measured coefficients by 20 μV/K in the median, and nine in ten by under 70. Our checks add no k-points between the lines that a note describes, so a value can occasionally be off by several times what they show, above all where many bands cross near an edge, as in a supercell."}, "notes": ["In an intermetallic compound of a transition metal, HSE06 can make the gap far too wide.", "The undoped values hang on the gap, and the coefficient above all on the assumption that electrons and holes have the same relaxation time. At 300 K they hold only for a perfect crystal, since a real one's defects can outnumber so few carriers.", "Each mass is that of one parabolic band with as many holes and the same conductivity or Seebeck coefficient. Those are of the holes alone, and count the undoped crystal's own among them.", "While one sign of carrier conducts, the coefficient depends on how the relaxation time changes with energy, and not on its length. The second set of values has scattering in proportion to the density of states, which in doped crystals missed measurements by more, nearly always falling short, and sometimes had the wrong sign.", "The highest power factor is sought among the dopings of 10¹⁷ to 10²¹ per cm³ that give the coefficient the carriers' own sign, and leave the Fermi level within 0.5 eV of the gap.", "Doping only moves the Fermi level in the static crystal's bands, which is crude at 10²¹ per cm³. Phonon drag and polarons are left out, and whether the crystal can be so doped or so heated isn't calculated.", "The remaining notes are on the crystal's structure and ground state.", "In an intermetallic compound, boride, carbide or silicide of a transition metal, the gap in r²SCAN can be too wide as well as too narrow."], "caution": "Some of these results are doubtful; see the notes after them.", "values": {"net_doping_per_cm3": [1e+18, 1e+19, 1e+20, 1e+21], "seebeck_coefficient_microvolt_per_K": {"300 K": [430, 240, 80, 19], "600 K": [501, 329, 151, 38], "900 K": [134, 345, 200, 59]}, "seebeck_coefficient_with_scattering_by_density_of_states_microvolt_per_K": {"300 K": [357, 179, 58, 12], "600 K": [460, 274, 103, 22], "900 K": [312, 314, 145, 29]}, "seebeck_coefficient_by_axis_microvolt_per_K": {"a": {"300 K": [431, 241, 80, 19], "600 K": [511, 329, 151, 38], "900 K": [279, 363, 200, 58]}, "c": {"300 K": [null, null, null, null], "600 K": [null, null, null, null], "900 K": [-642, -620, null, null]}}, "conductivity_over_relaxation_time_1e18_per_ohm_m_s": {"300 K": [0.094, 0.91, 7.5, 55], "600 K": [0.082, 0.78, 7.1, 54], "900 K": [0.3, 0.77, 6.7, 51]}, "conductivity_over_relaxation_time_by_axis_1e18_per_ohm_m_s": {"a": {"300 K": [0.14, 1.4, 11, 82], "600 K": [0.12, 1.2, 11, 80], "900 K": [0.38, 1.1, 10, 77]}, "c": {"300 K": [null, null, null, null], "600 K": [null, null, null, null], "900 K": [0.14, 0.043, null, null]}}, "undoped_seebeck_coefficient_microvolt_per_K": {"300 K": 284, "600 K": 91, "900 K": 40}, "undoped_seebeck_coefficient_with_scattering_by_density_of_states_microvolt_per_K": {"300 K": 797, "600 K": 398, "900 K": 276}, "undoped_seebeck_coefficient_by_axis_microvolt_per_K": {"a": {"300 K": 588, "600 K": 296, "900 K": 214}, "c": {"300 K": -1273, "600 K": -796, "900 K": -628}}, "undoped_conductivity_over_relaxation_time_1e18_per_ohm_m_s": {"300 K": 1.7e-05, "600 K": 0.02, "900 K": 0.28}, "undoped_conductivity_over_relaxation_time_by_axis_1e18_per_ohm_m_s": {"a": {"300 K": 2.1e-05, "600 K": 0.025, "900 K": 0.34}, "c": {"300 K": 8.1e-06, "600 K": 0.012, "900 K": 0.18}}, "undoped_carriers_of_each_sign_per_cm3": {"300 K": 110000000000000.0, "600 K": 1.5e+17, "900 K": 2.3e+18}, "fermi_level_below_the_valence_band_top_eV": {"300 K": [-0.06, 0.0, 0.11, 0.45], "600 K": [-0.18, -0.06, 0.09, 0.45], "900 K": [-0.25, -0.15, 0.05, 0.44]}, "conductivity_mass_in_electron_masses": {"300 K": [0.3, 0.31, 0.37, 0.52], "600 K": [0.36, 0.36, 0.4, 0.53], "900 K": [0.4, 0.4, 0.42, 0.55]}, "seebeck_mass_in_electron_masses": {"300 K": [0.61, 0.63, 0.6, 0.64], "600 K": [0.64, 0.64, 0.66, 0.64], "900 K": [0.67, 0.67, 0.69, 0.66]}, "highest_power_factor_over_relaxation_time_1e10_W_per_m_K2_s": {"300 K": 6.4, "600 K": 17, "900 K": 30}, "doping_at_that_power_factor_per_cm3": {"300 K": 3e+19, "600 K": 2e+20, "900 K": 3e+20}, "seebeck_coefficient_at_that_power_factor_microvolt_per_K": {"300 K": 154, "600 K": 103, "900 K": 137}, "gap_of_these_bands_eV": 0.63}, "structure": {"origin_choice": 2, "cell": {"a": 3.189, "c": 8.026}, "sites": [["Re", "2c", 0.25, 0.25, 0.2299], ["Ga", "2c", 0.25, 0.25, 0.5858], ["Si", "2c", 0.25, 0.25, 0.9151]], "relaxed_in": "r²SCAN", "starting_structure": "a calculated one from the Materials Cloud three-dimensional crystals database, as copied in the data set Massive Atomic Diversity"}, "ground_state": {"method": "r²SCAN", "program": "dft", "energy_above_hull_meV_per_atom": 0, "magnetic_order": "none"}, "notes_on_the_results": {"notes": ["The bands are r²SCAN's, corrected by a fit to HSE06's own levels at 63 k-points. Near the edges the fit misses a point that is left out of it by about 4 meV, on average.", "The bands have a gap of 0.63 eV, against a gap of 0.27 eV in r²SCAN with spin–orbit coupling.", "Within 0.3 eV of their top, the valence bands have maxima at Γ (one valley) and at Z (one valley, 0.20 eV lower). Valleys with a barrier of under 15 meV between them count as one. Where two bands cross, the interpolation can make the crossing look like a valley.", "The sums count the calculated bands' states within 1.2 eV of the band edges, with BoltzTraP2's limit on the Fermi function's argument (fd._FD_XMAX) set to 60. For the second set, our script finds the mean squared velocity at each energy in bins of 0.005 meV, on up to eight randomly shifted k-meshes.", "BoltzTraP2 interpolated the bands from 885 k-points that symmetry leaves distinct, and misses further points near the edges by about 1 meV. The crystal's lattice planes lie up to 8.0 Å apart, so each k-point near a band edge was put on a line of 12 across the zone, at right angles to those planes. As a check, the sums were repeated with lines of half as many, and with a Fourier series that is smoother from one line to the next, each time with other random shifts. That changes the given tables of Seebeck coefficients and conductivities by 1% or less, with a coefficient's size taken as at least 86 μV/K and at most 500. The values along an axis are null wherever it conducts under 2% as well as the best, since the fit's errors of a few meV can exceed the bands' own dispersion along it.", "The undoped crystal's own electrons and holes change the coefficient by 10 μV/K or more up to 10¹⁸ per cm³ at 600 K and up to 10¹⁹ at 900 K, and the second set's often at heavier doping and lower temperature too. Those values hang on the gap, and on giving electrons and holes the same relaxation time.", "The values without an axis are for grains of all orientations side by side. It can conduct under 5% as well along c as it does at best, so the coefficient there is of little use, and a few carriers of the other sign can set it."]}, "run_times": {"this_property": ["r²SCAN+SOC single point with band energies, 4 runs (6 atoms, 256 k-points): from 6 s (bands at 56 k-points) to 21 s (bands at 122 k-points) on 16 vCPUs, summing to 52 s.", "r²SCAN+SOC single point with band energies, 3 runs (6 atoms, 256 k-points): from 16 s (bands at 16 k-points) to 19 s (bands at 8 k-points) on 4 vCPUs (Intel Xeon), summing to 54 s.", "Gaussian-process model of a hybrid's correction to the bands, 3 runs: 1 to 2 s each on 4 vCPUs (AMD EPYC), summing to 5 s.", "HSE06+SOC single point with band energies, 2 runs (6 atoms, 72 k-points, light settings): 68 s (bands at 27 k-points) and 70 s (bands at 20 k-points) on 16 vCPUs (Intel Xeon).", "r²SCAN+SOC single point with band energies, 3 runs (6 atoms, 256 k-points): from 22 s (bands at 184 k-points) to 24 s (bands at 185 k-points) on 16 vCPUs (Intel Xeon), summing to 69 s.", "BoltzTraP2, band interpolation and Boltzmann transport, 3 runs (6 atoms, 5 bands): from 21 s to 44 s (both of those: 885 irreducible k-points) on 4 vCPUs (AMD EPYC), summing to 1.8 min.", "BoltzTraP2, band interpolation and search for valleys (6 atoms, 5 bands, 338 irreducible k-points): 18 s on 4 vCPUs (AMD EPYC).", "Together these used 81 vCPU-minutes."]}}